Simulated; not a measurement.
{"formula": "BaIn2O4", "space_group": "P2_1/c", "property": "relaxed structure and ground state", "method": {"name": "PBEsol", "program": "dft", "in_general": "The crystal is relaxed with density functional theory in a plane-wave PAW code, using PBEsol, a GGA functional, with spin. DFT starts from a learned potential's guess (PET-MAD or PET-OMat) where that lies near the starting structure, and from the starting structure too where the guess goes far. A few collinear magnetic orders are tried wherever a moment survives, and the relaxation keeps the starting symmetry unless such an order lowers it. All this is at 0 K, for perfectly ordered crystals, without zero-point energy, spin–orbit coupling, a Hubbard U or long-range dispersion forces."}, "values": {"volume_Å3_per_atom": 14.68, "density_g_per_cm3": 6.96, "formation_energy_eV_per_atom": -1.955, "band_gap_eV": 1.37, "least_direct_gap_eV": 1.37, "magnetic_order": "none"}, "structure": {"cell": {"a": 10.401, "b": 5.834, "c": 14.413, "beta": 109.92}, "sites": [["Ba", "4e", 0.079, 0.2454, 0.4398], ["Ba", "4e", 0.2435, 0.7443, 0.3086], ["In", "4e", 0.0826, 0.2449, 0.1869], ["In", "4e", 0.2729, 0.7482, 0.5693], ["In", "4e", 0.379, 0.245, 0.6925], ["In", "4e", 0.4442, 0.2457, 0.4452], ["O", "4e", 0.0096, 0.0249, 0.2712], ["O", "4e", 0.0903, 0.6906, 0.446], ["O", "4e", 0.1882, 0.043, 0.6131], ["O", "4e", 0.2153, 0.5078, 0.6553], ["O", "4e", 0.2826, 0.1966, 0.8159], ["O", "4e", 0.3664, 0.5781, 0.978], ["O", "4e", 0.4183, 0.0532, 0.0652], ["O", "4e", 0.4624, 0.5971, 0.1896]], "relaxed_in": "PBEsol", "starting_structure": "a calculated one from the Materials Project", "before_relaxation": {"space_group": "P2_1/c", "cell": {"a": 10.577, "b": 5.93, "c": 14.674, "beta": 109.97}, "sites": [["Ba", "4e", 0.0797, 0.2437, 0.4388], ["Ba", "4e", 0.2447, 0.7424, 0.3093], ["In", "4e", 0.0822, 0.2426, 0.1863], ["In", "4e", 0.2733, 0.7492, 0.5704], ["In", "4e", 0.3788, 0.2457, 0.6939], ["In", "4e", 0.4443, 0.2461, 0.4468], ["O", "4e", 0.0093, 0.0172, 0.2682], ["O", "4e", 0.0907, 0.6934, 0.4469], ["O", "4e", 0.1883, 0.0432, 0.6146], ["O", "4e", 0.2167, 0.5073, 0.6556], ["O", "4e", 0.2835, 0.2016, 0.8177], ["O", "4e", 0.3674, 0.5788, 0.9798], ["O", "4e", 0.4186, 0.0523, 0.0652], ["O", "4e", 0.4602, 0.5962, 0.1917]]}}, "notes_on_the_results": {"notes": ["Relaxed BaIn₂O₄: space group P2_1/c, 56 atoms in the primitive cell, 14.68 Å³ per atom, 6.96 g/cm³", "Neighbours: Ba1 has 11 O at 2.60 to 3.42 Å [1 more O at 3.57 Å]. Ba2 has 9 O at 2.56 to 3.39 Å [1 more O at 3.54 Å]. In1 has 6 O at 2.08 to 2.30 Å [InO₆ octahedron, uneven bonds, angles 79 to 96°]. In2 has 6 O at 2.09 to 2.33 Å [InO₆ octahedron, uneven bonds, angles 78 to 105°]. In3 and In4 have 6 O at 2.07 to 2.60 Å. O1 has 2 In at 2.08 and 2.09 Å (161° apart) and 4 Ba (3 at 2.62 to 2.83 and 1 at 3.29 Å). O2 has 2 In at 2.14 and 2.16 Å (162° apart) and 4 Ba at 2.60 to 3.24 Å. O3 and O4 have 3 In at 2.09 to 2.26 Å and 3 Ba (1 at 2.57 to 2.64 and 2 at 3.11 to 3.32 Å). O5 has 3 In (1 at 2.07, 1 at 2.30 and 1 at 2.34 Å) and 3 Ba (1 at 2.60, 1 at 3.22 and 1 at 3.28 Å). O6 has 3 In (2 at 2.14 and 1 at 2.17 Å) and 2 Ba at 2.56 and 3.42 Å. O7 has 4 In (1 at 2.18 and 3 at 2.33 Å). O8 has 4 In (3 at 2.13 to 2.32 and 1 at 2.60 Å) and 1 Ba at 3.39 Å. The shortest In–In distance is 3.02 Å, Ba–In 3.42 Å and Ba–Ba 3.98 Å.", "Formation energy: −1.955 eV per atom, from bcc Ba (space group Im-3m), tetragonal In (space group I4/mmm) and O₂ molecules.", "Magnetism: no moments survive from a start with parallel spins.", "Band gap (PBEsol): 1.37 eV, direct, at Γ."]}, "run_times": {"this_calculation": ["The learned potential PET-MAD, first guess at the structure, which DFT may not use (56 atoms): 16 s on 4 vCPUs (Intel Xeon).", "PBEsol single point, 2 runs (56 atoms): 14 s (12 k-points, spin-polarised) and 46 s (48 k-points) on 16 vCPUs.", "PBEsol relaxation (56 atoms, 12 k-points, 6 steps): 21 s on 16 vCPUs (Intel Xeon).", "PBEsol single point with band energies, 2 runs (56 atoms, 12 k-points): 21 s (bands at 15 k-points) and 53 s (bands at 47 k-points) on 16 vCPUs.", "Together these used 42 vCPU-minutes."]}}